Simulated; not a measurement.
{"formula": "Ba2Ta15O32", "space_group": "R-3", "property": "Bader charges", "method": {"name": "r²SCAN, with Bader's analysis of the density", "program": "our DFT code", "known_error": "In our tests on over 100 crystals, our DFT code's and VASP's mean charges of an element differed by 0.01 e in the median, and by about 0.3 e at most, in perchlorates, where our DFT code's match a calculation with all the electrons."}, "notes": ["Sites are numbered by element in the order of the structure's list, and are given only where an element's atoms differ by 0.05 e or more.", "A Bader charge is not an oxidation state: in a salt it's usually smaller, and in an alloy it also counts how the atoms share the space.", "Our own script averages the atoms' charges, and gives any maximum of the density on a bond between two like atoms of a non-metal or metalloid to those atoms.", "Electrons between the atoms, as in an electride, count as an atom's unless the density has a maximum there.", "The values leave out spin–orbit coupling."], "structure": {"cell": {"a": 7.8, "c": 35.606}, "sites": [["Ba", "6c", 0, 0, 0.3603], ["Ta", "3a", 0, 0, 0], ["Ta", "6c", 0, 0, 0.1389], ["Ta", "18f", 0.0234, 0.2147, 0.5324], ["Ta", "18f", 0.0695, 0.4743, 0.401], ["O", "6c", 0, 0, 0.2377], ["O", "18f", 0.0105, 0.2147, 0.0317], ["O", "18f", 0.0298, 0.2353, 0.4314], ["O", "18f", 0.0589, 0.2338, 0.293], ["O", "18f", 0.0599, 0.2363, 0.8958], ["O", "18f", 0.0723, 0.2381, 0.1668]], "relaxed_in": "r²SCAN", "starting_structure": "a measured one from the Crystallography Open Database"}, "values": {"mean_charges_e": {"Ba": 1.7, "Ta": 2.51, "O": -1.28}, "charges_of_unlike_sites_e": {"Ta1": 3.08, "Ta2": 2.95, "Ta3": 1.78, "Ta4": 3.0, "O1": -1.31, "O2": -1.24, "O3": -1.33, "O4": -1.28, "O5": -1.3, "O6": -1.26}, "mean_basin_volumes_Å3": {"Ba": 24.5, "Ta": 10.3, "O": 13.2}}, "ground_state": {"method": "r²SCAN", "program": "our DFT code", "energy_above_hull_meV_per_atom": 0, "magnetic_order": "none"}, "notes_on_the_results": {"notes": ["The remaining notes are on the crystal's structure and ground state.", "The ground state's Fermi level lies less than 0.1 eV above a gap of about 1.4 eV, with 1 electron between them for every 49 atoms."]}, "run_times": {"this_property": ["Our DFT code, r²SCAN single point with Bader charges (49 atoms, 196 k-points): 88 s on 16 vCPUs (AMD EPYC)."]}}